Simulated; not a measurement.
{"formula": "CaGeO3", "space_group": "Pnma", "property": "Seebeck coefficient against doping and temperature", "of": {"carriers": "holes"}, "method": {"name": "Boltzmann equation at a constant relaxation time, on HSE06's bands with spin–orbit coupling, as our own script fitted them to its levels and r²SCAN's", "program": "The DFT code and BoltzTraP2 26.3.1"}, "notes": ["BoltzTraP2 interpolated the bands from 183 k-points that symmetry leaves distinct, and misses further points near the edges by about 2 meV.", "Each mass is that of one parabolic band with as many holes and the same conductivity or Seebeck coefficient.", "The values without an axis are for grains of all orientations side by side.", "While one sign of carrier conducts, the coefficient depends on how the relaxation time changes with energy, and not on its length. The second set of values has scattering in proportion to the density of states, which in doped crystals missed measurements by more, nearly always falling short, and sometimes had the wrong sign.", "Doping only moves the Fermi level in the static crystal's bands, which is crude at 10²¹ per cm³. Phonon drag and polarons are left out, and whether the crystal can be so doped or so heated isn't calculated.", "The remaining notes are on the crystal's structure and ground state.", "A real form can lie above another if it is made at high pressure or temperature. DFT can also misrank two forms, as r²SCAN puts rutile above anatase, and hcp Co above bcc.", "The gap in r²SCAN is typically 20 to 30% too narrow, by our tests."], "caution": "Some of these results are doubtful; see the notes after them.", "structure": {"cell": {"a": 5.285, "b": 7.449, "c": 5.261}, "sites": [["Ca", "4c", 0.035, 0.25, 0.493], ["Ge", "4a", 0, 0, 0], ["O", "4c", 0.4882, 0.25, 0.5676], ["O", "8d", 0.2145, 0.5351, 0.7136]], "relaxed_in": "r²SCAN", "starting_structure": "a calculated one from the Materials Project"}, "values": {"net_doping_per_cm3": [1e+18, 1e+19, 1e+20, 1e+21], "seebeck_coefficient_microvolt_per_K": {"300 K": [668, 470, 276, 120], "600 K": [778, 580, 384, 200], "900 K": [833, 634, 437, 244]}, "seebeck_coefficient_with_scattering_by_density_of_states_microvolt_per_K": {"300 K": [600, 402, 210, 50], "600 K": [696, 497, 301, 119], "900 K": [757, 559, 361, 171]}, "seebeck_coefficient_by_axis_microvolt_per_K": {"a": {"300 K": [674, 477, 284, 128], "600 K": [791, 593, 397, 213], "900 K": [848, 650, 452, 259]}, "b": {"300 K": [662, 464, 271, 116], "600 K": [773, 575, 378, 196], "900 K": [828, 629, 432, 239]}, "c": {"300 K": [668, 470, 277, 118], "600 K": [774, 575, 379, 194], "900 K": [825, 626, 429, 235]}}, "conductivity_over_relaxation_time_1e18_per_ohm_m_s": {"300 K": [0.014, 0.14, 1.4, 13], "600 K": [0.012, 0.12, 1.2, 11], "900 K": [0.0092, 0.092, 0.92, 8.7]}, "conductivity_over_relaxation_time_by_axis_1e18_per_ohm_m_s": {"a": {"300 K": [0.011, 0.11, 1.1, 11], "600 K": [0.0098, 0.098, 0.98, 9.3], "900 K": [0.0083, 0.083, 0.83, 8.0]}, "b": {"300 K": [0.016, 0.16, 1.6, 14], "600 K": [0.013, 0.13, 1.3, 11], "900 K": [0.0098, 0.098, 0.98, 9.1]}, "c": {"300 K": [0.016, 0.16, 1.5, 14], "600 K": [0.012, 0.12, 1.2, 11], "900 K": [0.0096, 0.095, 0.95, 8.9]}}, "fermi_level_below_the_valence_band_top_eV": {"300 K": [-0.13, -0.07, -0.01, 0.08], "600 K": [-0.34, -0.22, -0.1, 0.04], "900 K": [-0.57, -0.39, -0.21, -0.02]}, "conductivity_mass_in_electron_masses": {"300 K": [2.0, 2.0, 2.0, 2.2], "600 K": [2.4, 2.4, 2.4, 2.6], "900 K": [3.0, 3.1, 3.1, 3.3]}, "seebeck_mass_in_electron_masses": {"300 K": [3.9, 3.9, 3.9, 4.5], "600 K": [4.5, 4.6, 4.6, 4.8], "900 K": [4.6, 4.6, 4.6, 4.6]}, "highest_power_factor_over_relaxation_time_1e10_W_per_m_K2_s": {"300 K": 19, "600 K": 43, "900 K": 51}, "doping_at_that_power_factor_per_cm3": {"300 K": 1e+21, "600 K": 1e+21, "900 K": 1e+21}, "seebeck_coefficient_at_that_power_factor_microvolt_per_K": {"300 K": 120, "600 K": 200, "900 K": 244}, "gap_of_these_bands_eV": 3.89}, "ground_state": {"method": "r²SCAN", "program": "dft", "energy_above_hull_meV_per_atom": 65, "magnetic_order": "none"}, "notes_on_the_results": {"notes": ["The bands are r²SCAN's, corrected by a fit to HSE06's own levels at 40 k-points. Near the edges the fit misses a point that is left out of it by about 4 meV, on average.", "The bands have a gap of 3.89 eV, against a gap of 2.88 eV in r²SCAN with spin–orbit coupling.", "Within 0.3 eV of their top, the valence bands have maxima at the zone-boundary point k = (0.5, 0, 0.5) (one valley, shared by 2 bands), at Γ (one valley, 0.07 eV lower), at Γ (one valley, 0.15 eV lower) and at a point near k = (0, 0, 0.17) (2 valleys, 0.17 eV lower). Here k is in the reciprocal axes of the conventional cell. Valleys with a barrier of under 15 meV between them count as one.", "The highest power factor is sought among the dopings of 10¹⁷ to 10²¹ per cm³ that give the coefficient the carriers' own sign, and leave the Fermi level within 0.5 eV of the gap. At 300, 600 and 900 K it is still rising at one of those limits.", "The remaining notes are on the crystal's structure and ground state.", "The crystal lies 65 meV per atom above another structure of this formula, one from the Materials Project in space group I4_1/a."], "on_the_method": {"known_error": "In our only tests with gaps over 1 eV in r²SCAN, on three oxides and TiCoSb, whose gaps reach 2.2 eV, it fell short of all 14 measured coefficients, typically by a third."}}, "run_times": {"this_property": ["r²SCAN+SOC single point with band energies, 6 runs (20 atoms, 54 k-points): from 11 s (bands at 4 k-points) to 53 s (bands at 68 k-points) on 16 vCPUs (AMD EPYC), summing to 2.6 min.", "Gaussian-process model of a hybrid's correction to the bands, 3 runs: 1 to 2 s each on 4 vCPUs (Intel Xeon), summing to 5 s.", "HSE06+SOC single point with band energies, 3 runs (20 atoms, 24 k-points, light settings): from 2.1 min (bands at 9 k-points) to 2.6 min (bands at 12 k-points) on 16 vCPUs (AMD EPYC), summing to 7.2 min.", "BoltzTraP2, band interpolation and Boltzmann transport (20 atoms, 15 bands, 183 irreducible k-points): 6 s on 4 vCPUs (Intel Xeon).", "BoltzTraP2, band interpolation and search for valleys (20 atoms, 15 bands, 183 irreducible k-points): 2 s on 4 vCPUs (Intel Xeon).", "Together these used 2.6 vCPU-hours."]}}